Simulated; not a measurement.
{"formula": "ZnO", "space_group": "P6_3mc", "property": "a dopant's or impurity's charge states, levels and formation energy", "of": {"defect": "Be on Zn's site"}, "series": ["Guests on Zn's site in ZnO (P6_3mc)", "Be on Zn's site in different crystals"], "results": {"r²SCAN": {"method": {"name": "r²SCAN supercell at one k-point, searched from several starting structures in PBEsol, corrected for its size, and set against HSE06's band edges, with the energies of the states that are stable or nearly so from a larger supercell of 140 atoms", "program": "VASP 6.6.1 for the supercells and the alignment of the band edges, and our DFT code for the host's permittivities, gap in HSE06 and competing phases, with our own scripts for the search, the relaxations and the size correction", "known_error": "As it's run here, against 16 measured levels of s and p elements on a site (12 in Si or Ge), this method was 0.09 eV off on average, or 7% of the gap (34% at worst), where guessing mid-gap is 31% off. That passed our mark. It gave no value for 2 more. The tests of the method as it's run here weren't blind: the calculation, and our rules for which values count, were refined after results on those cases had been seen, though nothing was fitted to them. Formation energies were checked only for 8 interstitial 3d metals in Si, and were 0.43 eV (16%) from measured ones on average, and mostly too low.", "formation_energies": "They are VASP's, all raised by 0.11 eV, which is our DFT code's difference from it on single points at a charge of 0, each with its own elements. That is because VASP's PAW files here are lighter."}, "values": {"host_band_gap_in_HSE06_eV": 2.54, "stable_charges": [0], "transition_levels": [], "formation_energy_with_fermi_level_at_valence_band_top_eV": {"0": 0.56}, "formation_energy_with_fermi_level_in_mid_gap_eV": 0.56, "growth_for_these_energies": {"favours_the_defect": "most", "chemical_potentials_from_elements_at_0_K_eV": {"Be": -2.67, "Zn": 0.0}, "in_equilibrium_with": ["solid BeO from the Materials Project"]}}, "bader_charges": {"method": "Bader's partition of r²SCAN's density in our DFT code, on VASP's structures and spins, in units of e. They are usually much smaller than formal charges.", "by_the_cell's_charge": {"0": {"guest": 1.77, "atom_that_it_replaces": 1.29, "nearest_neighbours": [{"element": "O", "count": 4, "mean_charge": -1.4, "in_the_perfect_crystal": -1.29}]}}}, "second_code": {"method": "Our DFT code repeated the stable states in r²SCAN as single points on VASP's structures and spins, with its own PAW files and its own energies of the elements. It then searched each for a lower electronic state, with the spin free and the atoms held. The structures, the band edges, any change in a larger supercell and any hydrogen-like estimate are taken from the first calculation, so those aren't checked.", "formation_energy_from_the_elements_in_mid_gap": {"VASP_eV": -2.21, "dft_eV": -2.1, "difference_as_percent": 4.9}, "search_by_charge": {"0": "It found no state more than 0.05 eV lower."}}}, "HSE06": {"method": {"name": "HSE06 supercell at one k-point, with the atoms relaxed from where r²SCAN left them after a search in PBEsol, and corrected for its size, with r²SCAN's changes of energy in a larger supercell of 140 atoms", "program": "Our DFT code, after the semilocal runs in VASP 6.6.1, with our own scripts for the search, the relaxations and the size correction", "known_error": "As it's run here, against 18 measured levels of s and p elements on a site (13 in Si or Ge), this method was 0.08 eV off on average, or 9% of the gap (36% at worst), and mostly too high, where guessing mid-gap is 32% off. That passed our mark. The tests of the method as it's run here weren't blind: the calculation, and our rules for which values count, were refined after results on those cases had been seen, though nothing was fitted to them."}, "values": {"host_band_gap_eV": 2.54, "stable_charges": [0], "transition_levels": []}}, "DD-RSH-CAM": {"method": {"name": "DD-RSH-CAM supercell at one k-point, with the atoms relaxed from where r²SCAN left them after a search in PBEsol, and corrected for its size, with r²SCAN's changes of energy in a larger supercell of 140 atoms", "program": "Our DFT code, after the semilocal runs in VASP 6.6.1, with our own scripts for the search, the relaxations and the size correction", "known_error": "As it's run here, against 16 measured levels of s and p elements on a site (13 in Si or Ge), this method was 0.10 eV off on average, or 10% of the gap (42% at worst), and mostly too high, where guessing mid-gap is 31% off. That passed our mark. It gave no value for 2 more. The tests of the method as it's run here weren't blind: the calculation, and our rules for which values count, were refined after results on those cases had been seen, though nothing was fitted to them."}, "values": {"host_band_gap_eV": 3.94, "stable_charges": [2, 0], "further_charges_may_be_stable": true, "transition_levels": [{"charges": "+2/0", "above_valence_band_eV": 0.54, "below_conduction_band_eV": 3.4}]}}}, "agreement": "The functionals r²SCAN, HSE06 and DD-RSH-CAM disagree on whether this defect can turn positive (a donor level): in r²SCAN and HSE06 it is stable at a charge of 0; in DD-RSH-CAM at +2 and 0. A level counts here however deep it is, and needn't dope the crystal. Further charges may be stable in DD-RSH-CAM. No level has a value in two of them. These results aren't independent: the hybrids start from r²SCAN's structures and spins, or from each other's, and try no other charge, and r²SCAN takes HSE06's band edges.", "formation_energy_from_the_elements_in_mid_gap": {"about": "The guest comes from its element at 0 K, and any atom that it replaces returns to its own, so no compound limits their chemical potentials. The Fermi level is in the middle of HSE06's gap, and each method has its own lowest charge there. The elements have r²SCAN's structures and magnetic orders in each method, but for weak moments and moves worth under 0.05 eV, and any change that r²SCAN found in a larger supercell is added in each. Unless it's noted otherwise, the r²SCAN and rev-vdW-DF2 values are VASP's, shifted by our DFT code's difference from it on single points in r²SCAN. The HSE06 value comes from the same code and supercells as its levels, with no dispersion forces. The rev-vdW-DF2 value comes from single points in VASP on r²SCAN's structures and spins, at each charge within 0.5 eV of the lowest in r²SCAN. HSE06's and rev-vdW-DF2's formation energies haven't been checked against measurements.", "r²SCAN": {"program": "VASP, shifted towards our DFT code", "charge": 0, "energy_eV": -2.1}, "HSE06": {"program": "our DFT code", "charge": 0, "energy_eV": -2.09, "by_charge_with_fermi_level_at_valence_band_top_eV": {"0": -2.09}}, "rev-vdW-DF2": {"program": "VASP, shifted towards our DFT code", "charge": 0, "energy_eV": -2.44}, "agreement": {"on_the_sign": "they agree", "spread_eV": 0.35, "spread_as_percent_of_the_mean_size": 16}}, "explaining_quantities": {"about": "These are for the first supercell, and the charges that came out stable, except those whose energy is only an estimate. Each functional relaxes from the last one's structure, and stops once it's predicted to gain under 8 meV more (16 in r²SCAN, after its first step), so distances may be a few hundredths of an Å off its own minimum, or still the last one's. One k-point can split bonds that should be equal, by as much as 6% for a soft centre in a narrow gap, and so a splitting of that size doesn't show a real distortion. A guest's move off its site may be false too. Orbitals are Kohn–Sham ones at the supercell's one k-point, which misses the band edges, and count from that functional's own valence-band top with no correction for the cell's charge, so they aren't transition levels. The nearest atoms needn't all be bonded.", "host_band_edges_on_r²SCAN's_structure_with_the_mean_potentials_aligned": {"r²SCAN": {"valence_band_top_eV": 0.0, "conduction_band_bottom_eV": 1.23}, "HSE06": {"valence_band_top_eV": -0.91, "conduction_band_bottom_eV": 1.63}}, "host_static_permittivity_in_r²SCAN_principal_values": [8.8, 8.8, 9.7], "r²SCAN": {"moments_and_shares": "within VASP's atomic spheres", "nearest_atoms_of_the_replaced_atom_Å": {"O": [1.97, 1.97, 1.97, 1.98]}, "by_charge": {"0": {"no_atom_moved_in_this_functional": true, "nearest_atoms_Å": {"O": [1.69, 1.72, 1.72, 1.72]}, "guest_off_its_site_Å": 0.01, "largest_move_of_a_host_atom_Å": 0.27, "the_cell's_moment_μB": 0, "highest_filled_orbital": {"eV": -0.15, "percent_on_the_guest": 0}, "lowest_empty_orbital": {"eV": 2.12, "percent_on_the_guest": 0}}}}, "HSE06": {"moments_and_shares": "Hirshfeld's and Voronoi's, in our DFT code", "nearest_atoms_of_the_replaced_atom_Å": {"O": [1.97, 1.97, 1.97, 1.98]}, "by_charge": {"0": {"nearest_atoms_Å": {"O": [1.69, 1.72, 1.72, 1.72]}, "guest_off_its_site_Å": 0.01, "largest_move_of_a_host_atom_Å": 0.27, "the_cell's_moment_μB": 0, "highest_filled_orbital": {"eV": -0.16, "percent_on_the_guest": 0}, "lowest_empty_orbital": {"eV": 3.4, "percent_on_the_guest": 1}}}}, "DD-RSH-CAM": {"moments_and_shares": "Hirshfeld's and Voronoi's, in our DFT code", "nearest_atoms_of_the_replaced_atom_Å": {"O": [1.97, 1.97, 1.97, 1.98]}, "by_charge": {"+2": {"nearest_atoms_Å": {"O": [1.58, 1.58, 1.69, 1.7]}, "guest_off_its_site_Å": 0.31, "largest_move_of_a_host_atom_Å": 0.89, "the_cell's_moment_μB": 0, "highest_filled_orbital": {"eV": -0.19, "percent_on_the_guest": 0}, "lowest_empty_orbital": {"eV": 4.58, "percent_on_the_guest": 1}}, "0": {"nearest_atoms_Å": {"O": [1.7, 1.72, 1.72, 1.72]}, "guest_off_its_site_Å": 0.02, "largest_move_of_a_host_atom_Å": 0.27, "the_cell's_moment_μB": 0, "highest_filled_orbital": {"eV": -0.16, "percent_on_the_guest": 0}, "lowest_empty_orbital": {"eV": 4.82, "percent_on_the_guest": 1}}}}}, "structure": {"host": {"relaxed_in": "r²SCAN", "relaxed_by": "our DFT code", "cell": {"a": 3.235, "c": 5.212}, "sites": [["Zn", "2b", "1/3", "2/3", 0], ["O", "2b", "1/3", "2/3", 0.3796]], "starting_structure": "a measured one from the Crystallography Open Database"}, "defect_in_r²SCAN": {"supercell_vectors_Å": [[9.706, 0.0, 0.0], [4.853, 8.406, 0.0], [0.0, 0.0, 10.423]], "the_16_nearest_atoms_from_the_guest_by_charge_Å": {"0": [["O", -0.01, -0.01, 1.69], ["O", 0.01, 1.62, -0.55], ["O", -1.41, -0.81, -0.55], ["O", 1.41, -0.81, -0.55], ["Zn", -0.01, 1.81, 2.52], ["Zn", 1.56, -0.92, 2.52], ["Zn", -1.59, -0.92, 2.52], ["Zn", -0.01, 1.81, -2.54], ["Zn", 1.57, -0.93, -2.54], ["Zn", -1.6, -0.93, -2.55], ["Zn", -1.59, -2.75, -0.03], ["Zn", -3.18, 0.0, -0.03], ["Zn", -1.58, 2.76, -0.03], ["Zn", 1.6, -2.75, -0.03], ["Zn", 1.59, 2.76, -0.03], ["Zn", 3.19, 0.0, -0.03]]}}}, "notes": {"on all the methods": ["Charges from +2 to −2 were calculated, in a supercell of 72 atoms whose images lie 9.7 Å apart. There, at one mean-value k-point, away from Γ, VASP relaxed 22 defect structures with PBEsol, and then, with r²SCAN, the best at each charge that the defect held. A relaxation stops, often at its first step in the second functional, once it is predicted to gain under 4 meV more in the first or 8 meV in the second (16 after its first step), and that gain is counted. One that runs out of steps may have up to 50 meV left. The size correction (after Kumagai and Oba) uses a static permittivity of 8.8 to 9.7 by axis. Of the structures in PBEsol, 4 began from random distortions, at a charge of 0. Where PBEsol left other forms near the best there, the lowest few were relaxed in r²SCAN too. That stage found no clearly lower state that is counted.", "An electron that might trap itself beside it wasn't sought.", "Only the nearest neighbours are listed, so longer bonds may be left out.", "Every value leaves out spin–orbit coupling, which in r²SCAN narrows the host's gap by 0.02 eV (2%).", "The host was relaxed with its symmetry kept. On a coarser k-mesh that both codes took, VASP's gap with the supercell's PAW files differs from our DFT code's in HSE06 by −0.058 eV (−2.3%), and in DD-RSH-CAM by −0.083 eV (−2.1%). The conduction-band bottom is set by our DFT code's gap, so depths below it from VASP's cells would change by as much against VASP's own.", "DD-RSH-CAM's share of exact exchange comes from the electronic permittivity in r²SCAN, and wasn't made self-consistent. Fitted to the screening in the random-phase approximation on r²SCAN's bands, its inverse range is 1.40 Å⁻¹.", "The search can still miss a lower structure. In 91 settled defects of a random sample, twelve further random starting structures at each charge that they held lowered the least energy at some Fermi level by over 0.1 eV in 11, in r²SCAN's first supercell. The median of those falls was 0.4 eV (17% of the gap), and the largest 1.9 eV. Counting unstable charges too, 27 of 424 states fell by over 0.1 eV. This record's values include no such further random structures.", "To scale any error here, 0.1 eV is 3.9% of this crystal's gap in HSE06. The tests and other runs of ours that the methods' notes cite mostly used earlier builds of the programs."], "on r²SCAN": ["Aligned by the mean electrostatic potential, HSE06's valence-band top lies 0.92 eV below r²SCAN's, and its conduction-band bottom 0.40 eV above r²SCAN's, whose gap is 1.23 eV with the supercell's settings. Unless it is said below, a deep level stays put while those edges move, so its depth changes by that edge's shift.", "With r²SCAN, VASP also relaxed the states that are stable or nearly so in a larger supercell, of 140 atoms whose images lie 12.4 Å apart, and corrected them likewise. That changed their energies by −0.10 eV at 0. The results include those changes, while the structures are the first cell's. Any other charge takes the change of the nearest one that was repeated. Counting from the valence-band top, the first cell alone gave no level in the gap.", "The defect is neutral at every Fermi level, with no level in the gap.", "At a charge of 0, it has 4 O at 1.69 to 1.72 Å, where Zn had 4 O at 1.97 Å.", "With the Fermi level at the valence-band top, the formation energy is 1.98 eV at a charge of +2. By these runs that charge is never stable, and in a larger cell the defect may not keep it.", "O₂ is taken as no richer than at 1000 K and 1 bar, and all else is at 0 K.", "HSE06 often makes so wide a gap too narrow, by a few tenths of an eV or, in the widest, by over 2 eV, so levels may lie further from one edge or both than is given, and one just inside the true gap may be missed. The edges' error also passes into the formation energies of charged states, and of those with a shallow or localised carrier.", "The chemical potentials rest on energies at 0 K in r²SCAN, by our DFT code, of the elements, the host and any competing phases, each relaxed within its symmetry and searched for lower magnetic states in small cells. Those phases were picked from lists of known and predicted crystals by earlier calculations and learned potentials' estimates, so one may have been missed. Unmeasured cells that seem to be only the host with a little of the guest weren't counted.", "The formation energy depends only on the difference between the two chemical potentials, and other pairs may give the same."], "on HSE06": ["Our DFT code then relaxed the perfect cell and two of the defect's structures in HSE06, on the same lattice. The perfect cell's atoms moved by up to 0.01 Å, which gained 0.00 eV, and the defect's structures were given the same moves beforehand. The valence-band top and the gap of 2.54 eV are HSE06's by our DFT code for the crystal's own cell, whose atoms were relaxed likewise, but on a k-mesh and with its symmetry kept. That hardly changed the gap.", "At each structure's end our DFT code searched for a lower electronic state, with the net spin free. The atoms were held in that search, so it can miss a state that is lower only once they have moved. For the states that count it found none more than 0.03 eV lower.", "With r²SCAN, VASP also relaxed the states that are stable or nearly so in a larger supercell, of 140 atoms whose images lie 12.4 Å apart, and corrected them likewise. That changed their energies by −0.10 eV at 0. HSE06 wasn't run in that cell, and its energies at those charges are given the same changes. Any other charge takes the change of the nearest one that was repeated.", "The defect is neutral at every Fermi level, with no level found in the gap. No positive state was found to be stable in the gap. No negative state was found to be stable in the gap.", "Counting from the valence-band top, the study from r²SCAN's energies, in the same gap, has no level in the gap.", "At a charge of 0, it has 4 O at 1.69 to 1.72 Å, where Zn had 4 O at 1.97 Å.", "The defect's own relaxation in HSE06 gained 0.05 eV at +2 and 0.00 eV at 0.", "HSE06 often makes so wide a gap too narrow, by a few tenths of an eV or, in the widest, by over 2 eV, so levels may lie further from one edge or both than is given, and one just inside the true gap may be missed."], "on DD-RSH-CAM": ["Our DFT code then relaxed the perfect cell and two of the defect's structures in DD-RSH-CAM, on the same lattice. The perfect cell's atoms moved by up to 0.01 Å, which gained 0.01 eV, and the defect's structures were given the same moves beforehand. The valence-band top and the gap of 3.94 eV are DD-RSH-CAM's by our DFT code for the crystal's own cell, whose atoms were relaxed likewise, but on a k-mesh and with its symmetry kept. That hardly changed the gap. DD-RSH-CAM's share of exact exchange falls from 100% at short range to 23% at long range, which is the inverse of the crystal's electronic permittivity, and is half way between at 0.3 Å.", "At each structure's end our DFT code searched for a lower electronic state, with the net spin free. The atoms were held in that search, so it can miss a state that is lower only once they have moved. For the states that count it found none more than 0.03 eV lower.", "With r²SCAN, VASP also relaxed the states that are stable or nearly so in a larger supercell, of 140 atoms whose images lie 12.4 Å apart, and corrected them likewise. That changed their energies by −0.10 eV at 0. DD-RSH-CAM wasn't run in that cell, and its energies at those charges are given the same changes. Any other charge takes the change of the nearest one that was repeated.", "As the Fermi level rises through the gap, the defect's charge goes from +2 to 0. (+2/0) lies 0.54 eV above the valence-band top and 3.40 eV below the conduction-band bottom. It takes more than one electron at once, and there the charge +1 lies at most 0.54 eV higher (which is what a free hole adds to the charge of 0), so the size of any negative U isn't known. No negative state was found to be stable in the gap.", "Counting from the valence-band top, the study from r²SCAN's energies, in HSE06's gap of 2.5 eV, has no level in the gap.", "At a charge of 0, it has 4 O at 1.70 to 1.72 Å, where Zn had 4 O at 1.97 Å. At a charge of +2, it has 4 O at 1.58 to 1.70 Å, where Zn had 4 O at 1.97 Å, and lies 0.3 Å off the site, and 2 O atoms have moved 0.9 Å towards the defect's site, and two O have formed a bond of 1.47 Å.", "The defect's own relaxation in DD-RSH-CAM gained 0.11 eV at +2 and 0.01 eV at 0.", "In our tests on oxides of Zn, Cd or main-group metals, DD-RSH-CAM's gap was usually wider than the measured one, in nine of them by 0.7 eV on average. So this gap may be too wide, and levels may lie nearer one edge or both than is given.", "At a charge of +2, some of the holes are in a bond between the host's own O atoms. In DD-RSH-CAM the lowest such bond that we found in the perfect crystal, calculated likewise, has its own level (+2/0) 0.16 eV above the valence-band top. To move two of the defect's holes into one far away would cost 0.97 eV at +2 (by that bond's energy in the first supercell).", "This Be has no valence electron left to give once the defect's charge is 0, so at +2 the further holes are on the host's atoms."]}, "run_times": ["HSE06 single point, with a search for lower states, in our DFT code (72 atoms): 217 s on 8 vCPUs (AMD EPYC).", "HSE06 relaxation, with a search for lower states, in our DFT code (72 atoms): 137 s on 8 vCPUs (AMD EPYC).", "HSE06 band edges of the host in our DFT code (4 atoms): 7 s on 16 vCPUs (AMD EPYC).", "HSE06 relaxation of the host's own cell in our DFT code (4 atoms): 24 s on 8 vCPUs (Intel Xeon).", "HSE06 band edges of the host in our DFT code (4 atoms): 31 s on 8 vCPUs (Intel Xeon).", "HSE06 relaxation, with a search for lower states, in our DFT code (72 atoms): 14 s on one H200.", "HSE06 relaxation, with a search for lower states, in our DFT code (72 atoms): 20 s on one H100.", "DD-RSH-CAM single point, with a search for lower states, in our DFT code (72 atoms): 311 s on 8 vCPUs (AMD EPYC).", "DD-RSH-CAM relaxation, with a search for lower states, in our DFT code (72 atoms): 222 s on 8 vCPUs (AMD EPYC).", "DD-RSH-CAM band edges of the host in our DFT code (4 atoms): 9 s on 16 vCPUs (AMD EPYC).", "DD-RSH-CAM relaxation of the host's own cell in our DFT code (4 atoms): 46 s on 8 vCPUs (Intel Xeon).", "DD-RSH-CAM band edges of the host in our DFT code (4 atoms): 44 s on 8 vCPUs (Intel Xeon).", "DD-RSH-CAM relaxation, with a search for lower states, in our DFT code, 2 runs (72 atoms): 21 to 23 s each on one H200.", "HSE06 single point of a reference in our DFT code, 2 runs (2 atoms): 10 to 28 s each on 8 vCPUs (AMD EPYC).", "r²SCAN single point, with a search for lower states, in our DFT code, 2 runs (72 atoms): 30 to 45 s each on 8 vCPUs (AMD EPYC).", "r²SCAN single point of a reference in our DFT code, 2 runs (2 atoms): 3 to 6 s each on 8 vCPUs (AMD EPYC)."]}